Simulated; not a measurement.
{"material": "amorphous In₉₀Ge₁₀ oxide", "family": "amorphous oxide semiconductors", "design": {"base": "In", "second": "Ge", "second_percent": 10, "third": null, "third_percent": 0, "fourth": null, "fourth_percent": 0}, "nominal_atomic_percent": {"Ge": 3.92, "In": 35.29, "O": 60.78}, "method": "One cell of this glass, which learned potentials quenched from the melt and DFT then relaxed. One cell's values scatter about the glass's. Springs kept the hot anions from pairing. So fast a quench leaves more disorder than a real glass has, and the composition may really crystallise or unmix. VASP then calculated the cells in r²SCAN+rVV10 at one k-point, without spin. A cell counts as relaxed if no force is over 0.15 eV/Å. A learned potential proposes how the ions follow a strain or a field, and directions in which it slides are pinned. That can leave one cell's modulus a fifth too high. The moduli are Voigt's averages, an upper bound. Neighbours are counted within 1.32 times the cation's usual distance to its three nearest anions, and their means are over the cations. The mean bond length averages each kind of bond's median. The formation energy is from the elements' crystals and molecules, whose runs had their own cutoff and k-meshes, with no correction. The electrons' responses are plain r²SCAN's. The spectrum is of independent electrons on a finer mesh, with the empty bands raised by HSE06's shift. Tauc's line is fitted where α is 30,000 to 200,000 per cm, and no gap is given where it ends well below the cells' lowest transitions. The index is at 633 nm, from ε∞ in a finite field, with that spectrum's dispersion.", "check_against_measurements": {"summary": "Against measurements on dense films and bulk glasses of oxides and oxynitrides, this method's mean error, and its root-mean-square error in a change, were: density 1% low and 5% (45 cases); Young's modulus 18% low and 21% (29 cases); index 1% high and 3% (34 cases); dielectric constant κ 3% low and 37% (76 cases); Tauc gap 13% low and 23% (31 cases, and 1 with no value). Over amorphous materials of all sorts, they were 1% high and 2% for 50 bond lengths, and 1% high and 13% for 53 coordination numbers. No formation energy or thermal conductivity was compared.", "properties": {"density": {"bar": "met", "least_change_taken_as_resolved": "12%"}, "Young's modulus": {"bar": "missed, with an error in a change of 21% (23% among films), against a bar of 11% and 64% for predicting no change", "least_change_taken_as_resolved": "26%"}, "refractive index": {"bar": "missed, with an error in a change of 4.1% among films, against a bar of 3.5% and 19% for predicting no change", "least_change_taken_as_resolved": "7%"}, "dielectric constant κ": {"bar": "missed, with an error in a change of 37% (45% among films), against a bar of 15% and 90% for predicting no change", "least_change_taken_as_resolved": "57%"}, "mean bond length": {"bar": "missed, with an error in a change of 2.7% among films, against a bar of 2% and 22% for predicting no change", "least_change_taken_as_resolved": "4%"}, "mean coordination number": {"bar": "missed, with an error in a change of 13% (15% among films), against a bar of 10% and 69% for predicting no change", "least_change_taken_as_resolved": "17%"}}}, "atoms_in_the_cell": {"Ge": 4, "In": 36, "O": 62}, "density_g_per_cm3": 6.499, "youngs_modulus_gpa": 90.656, "mean_coordination": 5.375, "mean_bond_length_angstrom": 2.117, "formation_energy_ev_per_atom": -1.762, "bulk_modulus_gpa": 80.626, "shear_modulus_gpa": 34.533, "failures": [], "structure_from_the_learned_potential": {"cubic_cell_side_angstrom": 11.165, "positions_angstrom": {"Ge": [[10.162, 7.959, 4.079], [1.099, 3.649, 7.667], [3.269, 2.64, 0.069], [4.901, 0.245, 5.899]], "In": [[5.298, 2.107, 3.097], [9.977, 1.083, 8.05], [7.746, 3.806, 8.751], [3.267, 7.995, 10.482], [4.022, 5.403, 3.573], [1.552, 8.8, 1.845], [7.369, 4.482, 3.587], [10.872, 10.889, 4.685], [1.808, 5.194, 1.471], [1.759, 10.96, 10.207], [11.004, 3.113, 10.656], [2.556, 9.304, 4.868], [10.643, 0.546, 1.559], [2.326, 1.998, 3.348], [4.848, 1.866, 8.748], [6.379, 6.477, 6.537], [7.073, 7.538, 2.981], [4.549, 3.613, 6.095], [10.298, 3.692, 2.811], [9.36, 6.364, 0.913], [4.433, 8.97, 7.865], [7.974, 9.957, 6.011], [0.872, 9.072, 7.541], [6.838, 10.608, 9.263], [7.812, 2.139, 0.277], [8.028, 1.977, 5.499], [4.49, 10.368, 1.921], [7.717, 10.423, 2.376], [8.82, 7.65, 8.349], [9.408, 4.962, 6.066], [6.331, 7.934, 10.918], [4.087, 5.253, 8.963], [5.783, 4.88, 0.718], [1.354, 6.143, 5.394], [9.797, 9.656, 10.498], [0.486, 6.341, 9.768]], "O": [[0.142, 4.435, 8.94], [2.981, 9.811, 0.481], [2.527, 9.377, 8.866], [8.495, 10.719, 8.044], [6.638, 3.245, 1.925], [1.12, 3.624, 2.797], [3.701, 3.323, 4.147], [3.248, 1.323, 9.998], [3.295, 9.054, 3.009], [6.161, 8.996, 1.59], [0.7, 1.275, 0.026], [11.107, 10.466, 9.007], [9.391, 0.149, 3.216], [1.26, 10.463, 6.012], [9.706, 2.478, 1.254], [7.738, 6.016, 5.033], [9.996, 7.475, 10.428], [1.912, 3.709, 11.044], [5.137, 9.25, 9.882], [8.66, 11.064, 0.491], [0.97, 0.517, 3.19], [4.159, 0.577, 4.179], [9.532, 0.63, 5.971], [0.419, 4.467, 6.217], [4.563, 3.547, 10.39], [5.329, 10.982, 7.819], [3.832, 4.623, 1.625], [7.331, 6.598, 0.9], [7.229, 9.253, 4.097], [1.741, 7.152, 0.607], [7.257, 8.338, 7.103], [3.576, 1.746, 1.596], [4.162, 1.672, 6.691], [0.529, 8.778, 3.669], [9.136, 3.442, 4.488], [8.734, 3.108, 7.096], [5.007, 6.947, 8.005], [2.141, 6.224, 3.482], [5.652, 3.834, 7.963], [5.903, 5.865, 2.875], [0.704, 1.98, 7.845], [4.344, 9.7, 5.897], [6.1, 0.519, 2.003], [10.522, 6.388, 4.769], [0.178, 9.859, 0.706], [2.829, 4.042, 7.596], [6.332, 3.05, 4.785], [7.453, 4.168, 10.712], [8.203, 5.714, 7.781], [7.909, 8.853, 9.884], [10.837, 7.42, 7.928], [4.817, 6.462, 10.736], [9.272, 2.31, 9.674], [9.224, 7.957, 2.581], [9.805, 9.049, 5.415], [6.647, 0.387, 5.513], [4.666, 5.612, 5.554], [6.517, 1.364, 9.94], [10.99, 5.12, 0.447], [9.001, 5.206, 2.532], [2.139, 7.798, 6.265], [2.439, 6.536, 9.207]]}}, "structure_relaxed_by_dft": {"cubic_cell_side_angstrom": 11.143, "positions_angstrom": {"Ge": [[10.131, 7.926, 4.083], [1.109, 3.625, 7.665], [3.302, 2.674, 0.107], [4.895, 0.249, 5.892]], "In": [[5.294, 2.099, 3.095], [9.965, 1.058, 8.048], [7.74, 3.799, 8.737], [3.241, 7.998, 10.439], [3.998, 5.369, 3.554], [1.525, 8.785, 1.836], [7.36, 4.471, 3.577], [10.838, 10.849, 4.679], [1.802, 5.18, 1.446], [1.795, 10.995, 10.118], [10.993, 3.089, 10.622], [2.563, 9.308, 4.847], [10.612, 0.548, 1.569], [2.323, 1.97, 3.367], [4.85, 1.878, 8.726], [6.36, 6.443, 6.534], [7.042, 7.517, 2.995], [4.54, 3.612, 6.09], [10.297, 3.699, 2.797], [9.32, 6.331, 0.885], [4.473, 8.949, 7.843], [7.935, 9.934, 6.004], [0.885, 9.047, 7.517], [6.839, 10.596, 9.267], [7.808, 2.129, 0.281], [8.04, 1.971, 5.467], [4.459, 10.366, 1.875], [7.688, 10.406, 2.374], [8.796, 7.66, 8.318], [9.403, 4.95, 6.066], [6.299, 7.926, 10.911], [4.074, 5.248, 8.964], [5.789, 4.87, 0.71], [1.382, 6.116, 5.384], [9.771, 9.638, 10.484], [0.476, 6.331, 9.733]], "O": [[0.114, 4.429, 8.906], [2.926, 9.818, 0.456], [2.555, 9.39, 8.808], [8.501, 10.648, 8.043], [6.635, 3.232, 1.916], [1.141, 3.589, 2.761], [3.687, 3.314, 4.155], [3.281, 1.349, 9.998], [3.279, 9.058, 2.979], [6.127, 8.985, 1.598], [0.705, 1.255, 0.03], [11.103, 10.43, 9.0], [9.336, 0.183, 3.236], [1.262, 10.457, 6.001], [9.696, 2.473, 1.251], [7.722, 6.01, 5.021], [9.966, 7.453, 10.395], [1.925, 3.716, 10.977], [5.119, 9.256, 9.878], [8.6, 11.059, 0.481], [0.952, 0.509, 3.188], [4.131, 0.58, 4.18], [9.533, 0.634, 5.981], [0.447, 4.421, 6.191], [4.603, 3.554, 10.371], [5.355, 10.973, 7.797], [3.822, 4.533, 1.603], [7.298, 6.586, 0.904], [7.203, 9.238, 4.098], [1.723, 7.138, 0.585], [7.189, 8.328, 7.099], [3.572, 1.711, 1.607], [4.141, 1.673, 6.689], [0.518, 8.762, 3.677], [9.139, 3.441, 4.477], [8.717, 3.106, 7.078], [5.001, 6.92, 8.013], [2.124, 6.212, 3.44], [5.659, 3.848, 7.938], [5.87, 5.841, 2.865], [0.731, 1.951, 7.899], [4.352, 9.673, 5.879], [6.08, 0.526, 1.98], [10.517, 6.354, 4.776], [0.073, 9.807, 0.793], [2.842, 4.022, 7.609], [6.321, 3.048, 4.782], [7.487, 4.185, 10.701], [8.19, 5.716, 7.768], [7.882, 8.827, 9.884], [10.815, 7.404, 7.894], [4.774, 6.456, 10.744], [9.263, 2.291, 9.652], [9.187, 7.932, 2.584], [9.767, 9.014, 5.429], [6.64, 0.402, 5.485], [4.632, 5.616, 5.542], [6.535, 1.393, 9.889], [10.964, 5.093, 0.445], [8.985, 5.2, 2.524], [2.14, 7.789, 6.231], [2.423, 6.535, 9.156]]}}, "run_times": ["melt and quench on the learned potential PET-MAD-S 1.6 (with VASP's single points, to correct its pressure), 6 runs (102 atoms): 2,971 to 6,726 s each on 16 vCPUs (AMD EPYC).", "r²SCAN+rVV10 relaxation in VASP, 6 runs (102 atoms): 596 to 2,214 s each on 16 vCPUs (AMD EPYC, Intel Xeon).", "r²SCAN response to a field in VASP, 4 runs (102 atoms): 2,297 to 3,768 s each on 16 vCPUs (AMD EPYC, Intel Xeon).", "r²SCAN+rVV10 force constants in VASP, 4 runs (102 atoms): 1,690 to 2,226 s each on 16 vCPUs (AMD EPYC, Intel Xeon).", "r²SCAN+rVV10 elastic constants in VASP, 6 runs (102 atoms): 2,018 to 3,951 s each on 16 vCPUs (AMD EPYC, Intel Xeon).", "HSE06 levels in VASP, 4 runs (102 atoms): 153 to 458 s each on 16 vCPUs (AMD EPYC, Intel Xeon).", "r²SCAN optical spectrum in VASP, 4 runs (102 atoms): 1,267 to 1,983 s each on 16 vCPUs (AMD EPYC, Intel Xeon)."]}